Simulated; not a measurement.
{"formula": "NbFeCoAl", "space_group": "F-43m", "property": "Bader charges", "method": {"name": "r²SCAN, with Bader's analysis of the density", "program": "our DFT code", "known_error": "In our tests on over 100 crystals, our DFT code's and VASP's mean charges of an element differed by 0.01 e in the median, and by about 0.3 e at most, in perchlorates, where our DFT code's match a calculation with all the electrons."}, "notes": ["A Bader charge is not an oxidation state: in a salt it's usually smaller, and in an alloy it also counts how the atoms share the space.", "Our own script averages the atoms' charges, and gives any maximum of the density on a bond between two like atoms of a non-metal or metalloid to those atoms.", "Electrons between the atoms, as in an electride, count as an atom's unless the density has a maximum there.", "The remaining notes are on the crystal's structure and ground state.", "r²SCAN puts the magnetic metals Cr, Fe and Co too low in energy beside many of their compounds, so one that has been made can seem unstable, most of all where that element is among its competing phases.", "r²SCAN can give a metal moments that are too large, or that the real one lacks, and can choose the wrong order."], "caution": "The crystal's structure or ground state is in some doubt; see the notes after the results.", "structure": {"cell": {"a": 5.952}, "sites": [["Nb", "4a", 0, 0, 0], ["Fe", "4c", 0.25, 0.25, 0.25], ["Co", "4d", 0.75, 0.75, 0.75], ["Al", "4b", 0.5, 0.5, 0.5]], "relaxed_in": "r²SCAN", "starting_structure": "a calculated one from the Open Quantum Materials Database"}, "values": {"mean_charges_e": {"Nb": 0.94, "Fe": -1.19, "Co": -1.24, "Al": 1.49}, "mean_basin_volumes_Å3": {"Nb": 13.6, "Fe": 15.9, "Co": 15.8, "Al": 7.4}}, "ground_state": {"method": "r²SCAN", "program": "our DFT code", "energy_above_hull_meV_per_atom": 14, "magnetic_order": "antiferromagnetic"}, "notes_on_the_results": {"notes": ["The remaining notes are on the crystal's structure and ground state.", "In its magnetic order, a distortion strains the crystal by up to 2.2%, which is averaged out in the structure that is given."]}, "run_times": {"this_property": ["Our DFT code, r²SCAN single point with Bader charges (8 atoms, 768 k-points, spin-polarised): 2.0 min on 4 vCPUs (AMD EPYC)."]}}